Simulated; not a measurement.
{"formula": "IrCu8", "space_group": "I4/mmm", "property": "electric field gradients and quadrupole couplings", "method": {"name": "r²SCAN", "program": "dft", "known_error": "These runs use's own PAW data, which differ from the ground state's."}, "notes": ["The gradients are for atoms at rest. Vzz is the tensor's principal value of largest size. A coupling is the size of eQVzz/h, for the isotope's tabulated quadrupole moment Q (Stone, IAEA, INDC(NDS)-0833, 2021). A site's number counts its element's sites in the structure's order.", "Spin–orbit coupling is left out, which can move the gradients at and beside Ir. In our tests it moved some heavy elements' by next to nothing, and Bi's in Bi₂Se₃ by over half."], "caution": "Some of these results are doubtful; see the notes after them.", "values": {"sites": {"Ir": {"Vzz_1e21_V_per_m2": 3.65, "asymmetry": 0.0, "Vzz_axis": "along c", "isotope": "191Ir", "quadrupole_coupling_size_MHz": 72.1, "highest_NQR_line_MHz": 36.0}, "Cu1": {"Vzz_1e21_V_per_m2": 2.39, "asymmetry": 0.61, "isotope": "63Cu", "quadrupole_coupling_size_MHz": 12.7, "highest_NQR_line_MHz": 6.74}, "Cu2": {"Vzz_1e21_V_per_m2": -1.54, "asymmetry": 0.25, "isotope": "63Cu", "quadrupole_coupling_size_MHz": 8.18, "highest_NQR_line_MHz": 4.13}}}, "structure": {"cell": {"a": 7.621, "c": 3.664}, "sites": [["Ir", "2a", 0, 0, 0], ["Cu", "8h", 0.3308, 0.3308, 0], ["Cu", "8i", 0.3364, 0, 0]], "relaxed_in": "r²SCAN", "starting_structure": "a calculated one from the Alexandria database"}, "ground_state": {"method": "r²SCAN", "program": "dft", "energy_above_hull_meV_per_atom": 43, "magnetic_order": "none"}, "notes_on_the_results": {"notes": ["At Ir, a coarser mesh of k-points changes the gradient by 12%.", "By Löwdin's projections in the DFT code, Ir's d orbitals hold 8.43 electrons, and dxy + dx²−y² − (dxz + dyz)/2 − dz² is +0.02, with z along the axis of Vzz. These counts move charge from anions to cations, so they compare only between sites with like neighbours, and to about 0.03 electron. A positive imbalance makes Vzz more positive, but uneven p orbitals, which aren't counted, often outweigh it.", "The gradient at Ir is less sure than the known error says.", "At Cu1 and Cu2, a coarser mesh of k-points may change the gradient by up to a quarter, or by 0.04 × 10²¹ V/m² where it is small.", "The remaining notes are on the crystal's structure and ground state.", "The crystal's relaxation moved far from the starting structure."]}, "run_times": {"this_property": ["r²SCAN single point with electric field gradients (9 atoms, 3,993 k-points): 69 s on 4 vCPUs (Intel Xeon).", "r²SCAN single point with electric field gradients on a coarser k-mesh as a check (9 atoms, 2,187 k-points): 30 s on 4 vCPUs (Intel Xeon).", "r²SCAN single point (9 atoms, 1,029 k-points): 65 s on 4 vCPUs (Intel Xeon).", "Together these used 11 vCPU-minutes."]}}